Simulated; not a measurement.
{"material": "amorphous Fe₆₆P₂₂B₁₂", "nominal_atomic_percent": {"B": 12.0, "Fe": 66.0, "P": 22.0}, "how_its_cells_were_made": "The learned potential PET-OMat-S 1.0 cooled 4 melts of about 100 atoms (starting temperature 2200 to 2500 K) at 61 to 68 K/ps, with its pressure corrected to DFT's, to 45% of their starting temperature, and then to 300 K in a few ps. VASP, in r²SCAN at one k-point, with collinear spin from a ferromagnetic start, then relaxed each glass's atoms and volume at 0 K. So fast a quench leaves more disorder than a real glass has, and the composition may really crystallise or unmix.", "cell": "Number 2 of 4. One cell's values scatter about the glass's.", "atoms_in_the_cell": {"B": 12, "Fe": 66, "P": 22}, "structure": {"method": "A learned potential's quench, relaxed in r²SCAN by VASP.", "cubic_cell_side_angstrom": 10.315, "positions_angstrom": {"B": [[9.39, 9.38, 7.75], [2.4, 0.9, 7.92], [10.08, 1.43, 10.27], [10.18, 1.81, 6.62], [2.67, 2.9, 7.92], [4.52, 9.39, 7.08], [1.4, 1.04, 0.76], [6.16, 7.26, 6.29], [6.84, 2.81, 0.64], [4.52, 9.08, 3.67], [9.43, 7.34, 3.9], [7.88, 9.39, 1.4]], "Fe": [[3.11, 9.91, 0.45], [4.64, 3.41, 8.49], [0.73, 2.21, 8.52], [3.27, 0.18, 6.09], [0.4, 5.75, 0.78], [2.84, 4.68, 6.74], [2.64, 9.99, 2.99], [5.86, 8.45, 8.19], [4.38, 7.96, 1.86], [3.12, 1.89, 1.87], [4.91, 0.93, 4.24], [8.88, 3.31, 0.12], [2.31, 7.26, 10.22], [1.84, 2.26, 6.17], [6.12, 3.08, 5.97], [3.91, 7.45, 6.46], [9.74, 4.04, 2.66], [6.05, 0.75, 6.81], [0.43, 4.12, 6.91], [9.86, 2.68, 4.77], [8.62, 5.1, 8.39], [6.63, 1.28, 2.38], [5.98, 9.61, 0.43], [7.68, 8.09, 4.83], [5.51, 9.03, 5.45], [2.79, 8.93, 8.19], [3.0, 7.85, 4.17], [6.54, 8.99, 2.92], [3.36, 5.67, 2.64], [8.04, 0.98, 0.41], [0.85, 6.36, 3.18], [0.88, 10.01, 9.44], [5.12, 3.76, 1.81], [6.83, 7.35, 1.0], [5.35, 6.99, 4.24], [0.71, 1.68, 2.68], [1.5, 4.17, 4.48], [8.98, 0.99, 8.36], [6.71, 4.81, 10.16], [2.84, 1.83, 9.68], [0.65, 0.54, 4.78], [1.38, 6.58, 5.85], [8.76, 0.33, 6.03], [4.34, 5.8, 0.41], [7.74, 6.12, 3.4], [9.85, 8.48, 5.74], [5.14, 5.26, 6.14], [4.45, 0.32, 8.73], [10.05, 10.02, 1.27], [4.8, 6.1, 8.41], [0.56, 8.73, 3.5], [9.05, 7.75, 1.91], [8.04, 7.82, 7.32], [8.39, 8.89, 9.65], [8.86, 10.19, 3.37], [3.87, 3.46, 4.53], [0.38, 7.86, 8.2], [2.42, 4.64, 9.15], [9.69, 5.4, 4.8], [7.49, 5.7, 5.99], [1.03, 3.1, 0.57], [8.44, 3.02, 6.8], [0.78, 0.01, 7.09], [6.92, 2.49, 8.81], [7.42, 3.84, 2.33], [5.17, 1.75, 0.25]], "P": [[7.89, 3.94, 4.6], [8.85, 1.93, 2.25], [4.46, 8.12, 9.9], [9.63, 6.3, 6.84], [4.09, 2.31, 6.5], [5.84, 2.95, 3.73], [1.59, 4.4, 2.21], [4.72, 0.1, 2.05], [6.58, 4.45, 7.76], [2.11, 7.85, 2.07], [3.51, 3.63, 0.43], [7.22, 6.85, 9.13], [2.33, 6.59, 7.98], [5.7, 5.84, 2.32], [3.33, 5.73, 4.82], [8.5, 5.56, 1.25], [0.12, 7.98, 0.11], [7.0, 0.17, 4.67], [6.87, 0.17, 8.88], [0.21, 4.44, 9.25], [1.71, 8.89, 5.57], [2.52, 1.71, 4.11]]}}, "density": {"method": "The volume that VASP's r²SCAN gave after the learned potential's quench.", "known_error": "Against 31 measured amorphous metals it was 3% high on average, and its root-mean-square error in a change was 9%.", "g_per_cm3": 6.8}}